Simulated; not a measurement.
{"formula": "KRuF6", "space_group": "R-3m", "property": "orbital make-up of the electronic states", "method": {"name": "r²SCAN, with Löwdin's projections of the states", "program": "our DFT code", "known_error": "In our tests on 61 crystals, our DFT code and VASP agreed within 0.05 eV on a centre and 1 point on a share nine times in ten, but another choice of orbitals often changes a share by 10 to 60% of itself, and typically moves a centre by 0.1 eV, or by 0.3 for an early metal's d and 0.7 for a metal's p."}, "notes": ["Our DFT code projects the states on free atoms' orbitals, made orthogonal by Löwdin's method, and our own script averages over energy, so counts and shares are approximate.", "A shell's centre is the mean energy of the middle 80% of its filled states, over all its element's atoms, and its marks are the means around their 10% and 90% points. Its count includes its share of the bonds, so a formally empty shell has one too.", "What a shell has below the lowest energy that is counted, as in the 2s bands of N, O and F, is left out, so its count can be short.", "Energies are from the valence-band top, and states are counted down to −12 eV, or −17 for K 3p. A shell may have gaps between its marks, so its centre is a mean and needn't be a level. Weight in a distant band can pull a mark far out, and the centre too.", "The shares of the highest filled and the lowest empty state are means over any states that are degenerate with them. Those within 0.3 eV can differ, since a flatter band nearby can outweigh that state.", "The rest of the states lies in shells that aren't named, such as most elements' outer s, or in no orbital, as between the atoms. Most metals' empty p shells aren't projected on, so their neighbours' counts and shares take in part of that weight.", "The remaining notes are on the crystal's structure and ground state.", "r²SCAN can choose the wrong magnetic order, or give one to a crystal that really has none."], "caution": "The crystal's structure or ground state is in some doubt; see the notes after the results.", "structure": {"cell": {"a": 7.52, "c": 7.303}, "sites": [["K", "3a", 0, 0, 0], ["Ru", "3b", 0, 0, 0.5], ["F", "18h", 0.1155, 0.8845, 0.6515]], "relaxed_in": "r²SCAN", "starting_structure": "a calculated one from the Materials Project"}, "values": {"filled_shells": {"K 3p": {"electrons_per_atom": 6.0, "centre_eV": -10.04, "lower_mark_eV": -10.1, "upper_mark_eV": -10.0}, "Ru 4d": {"electrons_per_atom": 5.2, "centre_eV": -4.11, "lower_mark_eV": -5.9, "upper_mark_eV": 0.0}, "F 2p": {"electrons_per_atom": 5.5, "centre_eV": -2.81, "lower_mark_eV": -5.2, "upper_mark_eV": -1.3}}, "shares_within_0.3_eV_of_the_valence_band_top_percent": {"F 2p": 53, "Ru 4d": 44, "the rest": 2}, "shares_within_0.3_eV_of_the_conduction_band_bottom_percent": {"Ru 4d": 66, "F 2p": 31, "the rest": 2}, "shares_of_the_highest_filled_state_percent": {"F 2p": 54, "Ru 4d": 44, "the rest": 2}, "shares_of_the_lowest_empty_state_percent": {"Ru 4d": 67, "F 2p": 31, "the rest": 3}}, "ground_state": {"method": "r²SCAN", "program": "our DFT code", "energy_above_hull_meV_per_atom": 0, "magnetic_order": "antiferromagnetic"}, "notes_on_the_results": {"notes": ["The highest energy at which K 3p holds most of the states is −9.99 eV, and the next band begins 3.85 eV above that.", "The remaining notes are on the crystal's structure and ground state.", "Without a U, the gap in r²SCAN of a compound with moments on an open d shell can be several times too narrow.", "The ground state leaves out spin–orbit coupling, which is strong on Ru, and can change or remove the moments, and with them the order and any gap."]}, "run_times": {"this_property": ["Our DFT code, r²SCAN single point with density of states (16 atoms, 5×5×5 k-mesh, 10×10×10 k-mesh for the density of states, spin-polarised): 19 s on 16 vCPUs (AMD EPYC)."]}}